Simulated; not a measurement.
{"formula": "HfTaCr4", "space_group": "F-43m", "property": "surface energy and work function", "of": {"face": "(1 1 0)", "terminations": ["half a plane of Cr, with HfTaCr2 at 1.23 Å beneath it as cut", "half a plane of Cr, with HfTaCr2 at 1.23 Å beneath it as cut"]}, "method": {"name": "r²SCAN on a slab", "program": "dft", "known_error": "In our r²SCAN tests, work functions were 0.2 eV too low on average and up to 0.7 (37 faces of 16 crystals), and five elements' mean surface energies within 21% of measurement; compounds' are untested."}, "notes": ["The slab has no spin, so any moment that Cr would take up at the face is left out.", "The surface stress is rough: in our test on one face of a metal, it went from 0.8 to 1.9 N/m with the mesh and the thickness.", "The cut leaves half of one plane on each side, and a face that ends in a whole plane can have very different values.", "The cut breaks 20.4 Hf–Cr (2.89 Å), 20.4 Ta–Cr (2.89 Å), 17.5 Cr–Cr (2.46 to 2.47 Å) and 5.8 Hf–Ta (3.02 Å) bonds per nm², for the two new faces together.", "The slab's two sides end in the same planes, but their atoms may lie differently, so its energy and stress are their means, and any pair of numbers has one for each.", "The slab is bare and stoichiometric. A learned potential (PET-OMat) chose its cut and starting positions, from which r²SCAN relaxed it, with its middle held. A reconstruction may have been missed, and no other thickness was tried.", "The values leave out spin–orbit coupling.", "The remaining notes are on the crystal's structure and ground state.", "r²SCAN puts the magnetic metals Cr, Fe and Co too low in energy beside many of their compounds, so one that has been made can seem unstable, most of all where that element is among its competing phases."], "values": {"mean_surface_energy_J_per_m2": 3.36, "work_function_eV": [4.08, 4.26], "mean_tensile_surface_stress_averaged_over_directions_N_per_m": 3.0, "outer_atoms_move_out_from_slab_middle_A": [{"Cr": -0.23}, {"Cr": -0.3}]}, "structure": {"cell": {"a": 6.97}, "sites": [["Hf", "4a", 0, 0, 0], ["Ta", "4c", 0.25, 0.25, 0.25], ["Cr", "16e", 0.6248, 0.6248, 0.6248]], "relaxed_in": "r²SCAN", "starting_structure": "a calculated one, made by putting other elements into a structure from the Materials Project or the Crystallography Open Database and relaxing it with the learned potential PET-OMat", "slab": {"atoms": 60, "thickness_A": 12.3, "surface_cell": {"a": 4.93, "b": 13.94, "gamma": 90.0}}}, "ground_state": {"method": "r²SCAN", "program": "dft", "energy_above_hull_meV_per_atom": 66, "magnetic_order": "none"}, "notes_on_the_results": {"notes": ["Another cut of this face gives 3.35 J/m², as the mean of its two sides.", "Another cut of this face gives 3.35 J/m²."]}, "run_times": {"this_property": ["The learned potential PET-OMat, first guess at the structure, which DFT may not use (6 atoms): 9 s on 4 vCPUs (AMD EPYC).", "The learned potential PET-OMat, screening and relaxations of candidate slabs, 3 runs (at most 112 atoms): from 45 s (1 face) to 2.5 min (7 faces) on 16 vCPUs, summing to 4.3 min.", "r²SCAN relaxation in a fixed cell, 7 runs (cell with vacuum): from 21 s (24 atoms, 64 k-points, 6 steps) to 6.2 min (48 atoms, 32 k-points, 11 steps) on 16 vCPUs, summing to 18 min.", "r²SCAN single point, 10 runs: from 17 s (24 atoms, 121 k-points, cell with vacuum) to 4.6 min (48 atoms, 66 k-points, cell with vacuum) on 16 vCPUs, summing to 19 min.", "r²SCAN single point, 3 runs (6 atoms): from 68 s (2,057 k-points) to 87 s (2,376 k-points) on 4 vCPUs, summing to 3.8 min.", "Together these used 11 vCPU-hours.", "These runs were for 7 cuts of its faces together."]}}